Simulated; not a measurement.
{"material": "amorphous SiO₂/largely crystalline HfO₂ with an oxide layer of 50% Po and 50% Th", "family": "dipole layers between amorphous silica and largely crystalline hafnia", "design": {"dopant": "Th", "codopant": "Po", "share": 50}, "added_cations_1e14_per_cm2": {"Po": 3.63, "Th": 3.63}, "method": "Learned potentials made this structure. NEP89 quenched the two films, and PET-MAD relaxed them, and then, with every mass set to 25 u, melted the middle of the stack at 5000 K, held it at 3200 K for 4.5 ps, cooled it to 1400 K in 9 ps and then to 100 K, and relaxed it. r²SCAN at 500 eV (PAW, Γ point, dipole correction) then relaxed it for up to 12 steps, towards 0.12 eV/Å. Atoms tagged 0 stayed where the potentials put them, and those tagged 2 moved as one body. The undoped stacks' and crystalline oxides' values were calculated beforehand in the DFT code, with the same PAW files. A threshold shift is the vacuum step of a blank, which is the same stack with a layer of HfO₂, less this stack's.", "check_against_measurements": "This method missed its check: for six elements, differences between mean shifts were 0.32 V off, where 0.25 was allowed and predicting no change gives 0.44. That supports a large change's direction, and not its size. The other quantities are unchecked. No measured shift was compared for Po. No measured shift was compared for Th.", "limits": "There is no silicon channel, gate metal or fixed charge, and the layer was put at the interface by hand. The potentials have no explicit long-range electrostatics. PET-MAD's energies favour large dipoles more than r²SCAN's do, so it probably exaggerates differences between layers. The slab's free faces can set its gap. The melt's height is fixed by an assumed volume for each oxide, which the added thickness mostly repeats.", "note": "This is one small glass. Its step scatters from glass to glass by 0.6 to 1.2 V, depending on the layer, so only the mean of many is a prediction. A state's shares are as the DFT code divides it among the atoms, and another division would give other shares.", "zero_of_the_shifts": "The blank only adds HfO₂ to HfO₂, which should shift nothing, yet its vacuum step lies 0.26 ± 0.05 V from that of the stack with no layer, for an unknown cause. So the zero of these shifts is unsure by about that much, and those from the blank were mostly more negative than the measured ones.", "threshold_shift_of_all_cells_V": {"mean": -0.834, "standard_error": 0.07, "cells": 127, "mean_from_the_stack_with_no_layer": -0.569}, "r2SCAN": {"vacuum_step_hafnia_less_silica_eV": -0.361, "slab_gap_eV": 2.61, "highest_filled_state_shares": {"O": 0.95, "Si": 0.0, "Hf": 0.05, "Po": 0.0, "Th": 0.0}, "lowest_empty_state_shares": {"O": 0.45, "Si": 0.02, "Hf": 0.0, "Po": 0.52, "Th": 0.01}, "threshold_shift_V": -1.534, "largest_force_left_eV_per_angstrom": 0.088, "dopants": {"Po": {"effective_coordination_number": 3.83, "oxygen_bond_angstrom": 2.086, "share_of_its_oxygens_on_Si": 0.38, "share_of_its_oxygens_on_Hf": 0.56}, "Th": {"effective_coordination_number": 5.78, "oxygen_bond_angstrom": 2.344, "share_of_its_oxygens_on_Si": 0.43, "share_of_its_oxygens_on_Hf": 0.62}}, "Si_O_Si_bridges": 41, "oxygens_on_one_Si": 15, "O_O_bonds": 0}, "structure_from_the_learned_potentials": {"cell_angstrom": [10.5, 10.5, 30.0], "elements": "O O O O Si Si O Si Si Si Si O O Si O O O O Si O O O Si O O O Si Si O Si Si Si Si O O O O Si O O O Si O Si O O O O Si O O O O O O Si Si O Si O O O O O Si O O O O Si O O Hf O O O O O O O O O O O O O O Hf O Hf O Hf O O Hf O O O O O Hf Hf O Hf O O O O O Hf O Hf Hf Hf O Hf O Hf O Hf O O O O O O Hf Hf Hf O Hf O O O Hf Hf Hf O O O O Hf Hf O O Po O O O Th O O Th O O O O O Po O Th O Po O O Po O Th", "tags": "111001101011111101001001001001000101011101111011100000110100111010100101112111121122211222112212121121212222222112221212121211122212112121121112111111111111111111111111", "positions_angstrom": [[1.251, 4.276, 11.475], [8.94, 4.249, 15.736], [3.686, 4.662, 12.113], [1.158, 9.436, 7.52], [10.282, 9.322, 8.327], [6.183, 6.396, 15.633], [1.499, 8.986, 11.86], [3.871, 9.848, 6.835], [8.864, 8.049, 13.356], [7.702, 5.45, 6.786], [4.07, 0.13, 9.699], [6.4, 4.832, 16.085], [1.934, 4.544, 14.198], [4.899, 4.11, 11.19], [5.299, 9.68, 10.196], [1.158, 6.708, 10.58], [6.388, 6.367, 6.587], [9.416, 8.414, 11.869], [8.786, 3.986, 9.179], [4.925, 8.612, 6.665], [10.208, 4.724, 9.477], [4.45, 1.598, 9.156], [5.206, 7.167, 7.348], [6.105, 6.495, 13.991], [5.641, 7.363, 8.913], [8.546, 9.056, 5.747], [2.211, 7.561, 11.505], [4.771, 2.083, 7.643], [7.656, 3.997, 6.052], [1.13, 5.158, 10.106], [1.164, 9.407, 5.909], [3.706, 4.853, 8.243], [9.131, 0.048, 6.15], [4.693, 4.591, 9.619], [3.899, 6.18, 7.307], [8.139, 3.431, 10.518], [9.299, 10.493, 7.779], [7.48, 3.642, 15.833], [5.916, 7.564, 11.612], [0.25, 7.754, 18.368], [9.624, 7.906, 7.866], [5.987, 7.921, 13.215], [2.51, 6.874, 12.905], [3.983, 10.038, 14.612], [4.873, 2.495, 11.552], [0.422, 7.996, 5.501], [10.289, 0.36, 12.372], [3.534, 7.752, 10.564], [5.104, 8.059, 10.299], [3.931, 3.467, 7.411], [6.352, 2.299, 7.511], [4.395, 0.877, 6.6], [0.125, 0.099, 5.443], [2.744, 9.601, 5.65], [5.795, 4.351, 18.87], [0.016, 9.538, 11.468], [9.46, 7.758, 6.231], [6.234, 4.673, 11.907], [7.792, 2.586, 6.857], [8.871, 6.288, 6.01], [0.21, 1.949, 15.968], [4.742, 8.708, 13.842], [7.381, 7.321, 16.249], [8.246, 1.367, 5.868], [3.736, 1.495, 12.181], [8.867, 2.793, 8.068], [3.176, 0.514, 10.997], [2.251, 5.004, 8.942], [7.91, 5.144, 8.392], [2.304, 4.033, 12.701], [3.472, 9.816, 8.423], [10.47, 9.639, 9.871], [9.19, 0.991, 17.048], [6.805, 2.84, 14.534], [1.46, 9.577, 24.554], [3.122, 6.164, 20.837], [2.981, 4.342, 19.196], [8.145, 0.906, 18.894], [2.575, 2.727, 17.23], [6.702, 6.078, 24.557], [3.288, 9.546, 20.995], [0.512, 4.237, 18.589], [1.774, 7.826, 22.737], [9.518, 9.582, 24.504], [9.514, 6.086, 24.512], [2.806, 0.782, 19.107], [8.328, 2.574, 20.849], [5.555, 0.829, 24.125], [4.305, 4.336, 22.544], [8.147, 6.082, 23.035], [5.563, 9.639, 19.927], [6.976, 6.021, 19.321], [4.304, 0.829, 22.539], [7.03, 4.331, 22.741], [9.441, 7.972, 16.601], [7.029, 0.83, 22.741], [0.169, 1.118, 18.568], [4.26, 6.089, 24.502], [5.291, 1.288, 18.302], [4.715, 6.897, 16.081], [5.558, 4.33, 24.129], [9.569, 0.838, 20.403], [7.028, 7.831, 22.743], [4.503, 4.309, 20.478], [1.778, 0.829, 22.737], [9.557, 0.83, 22.551], [9.516, 2.58, 24.506], [6.703, 9.581, 24.557], [1.775, 4.333, 22.731], [2.892, 9.578, 23.021], [4.261, 9.581, 24.494], [4.376, 0.753, 20.395], [1.889, 6.05, 19.04], [0.312, 0.828, 24.132], [9.556, 4.333, 22.552], [5.554, 7.83, 24.129], [2.89, 7.9, 18.937], [0.313, 4.329, 24.132], [8.364, 6.134, 20.884], [0.31, 7.827, 24.135], [3.116, 2.555, 20.9], [1.459, 6.075, 24.555], [2.217, 5.766, 17.024], [1.459, 2.582, 24.548], [8.287, 4.358, 18.987], [0.436, 9.584, 20.21], [7.016, 2.67, 19.156], [2.895, 6.08, 23.024], [8.145, 9.58, 23.033], [4.262, 2.581, 24.493], [9.752, 4.342, 20.378], [6.703, 2.58, 24.553], [8.794, 6.434, 13.494], [5.659, 6.065, 20.821], [8.147, 2.58, 23.031], [9.583, 7.851, 20.293], [2.894, 2.582, 23.019], [5.618, 2.468, 20.607], [8.542, 9.562, 20.918], [9.557, 7.827, 22.551], [5.557, 7.374, 18.687], [4.39, 7.848, 20.41], [1.837, 2.611, 19.236], [4.304, 7.829, 22.541], [0.348, 6.114, 20.403], [1.536, 9.569, 18.479], [2.937, 0.878, 15.328], [2.504, 2.384, 12.789], [4.977, 10.256, 15.958], [6.298, 9.264, 17.789], [7.551, 2.485, 17.007], [0.077, 9.806, 16.59], [0.581, 4.254, 16.194], [0.125, 6.578, 15.869], [7.373, 8.736, 13.432], [2.545, 9.144, 14.807], [0.344, 2.601, 20.637], [9.774, 8.701, 14.519], [8.212, 5.144, 11.886], [8.868, 0.962, 14.73], [2.695, 6.851, 15.101], [8.252, 7.662, 18.718], [4.296, 1.946, 16.5], [8.954, 3.612, 13.064], [8.15, 9.788, 16.79], [7.953, 1.808, 13.201], [4.371, 0.588, 13.348], [0.723, 0.212, 14.545]]}, "structure_after_r2SCAN": {"cell_angstrom": [10.5, 10.5, 30.0], "elements": "O O O O Si Si O Si Si Si Si O O Si O O O O Si O O O Si O O O Si Si O Si Si Si Si O O O O Si O O O Si O Si O O O O Si O O O O O O Si Si O Si O O O O O Si O O O O Si O O Hf O O O O O O O O O O O O O O Hf O Hf O Hf O O Hf O O O O O Hf Hf O Hf O O O O O Hf O Hf Hf Hf O Hf O Hf O Hf O O O O O O Hf Hf Hf O Hf O O O Hf Hf Hf O O O O Hf Hf O O Po O O O Th O O Th O O O O O Po O Th O Po O O Po O Th", "tags": "111001101011111101001001001001000101011101111011100000110100111010100101112111121122211222112212121121212222222112221212121211122212112121121112111111111111111111111111", "positions_angstrom": [[1.233, 4.382, 11.472], [8.768, 4.365, 15.648], [3.717, 4.725, 12.066], [1.158, 9.436, 7.52], [10.282, 9.322, 8.327], [6.068, 6.468, 15.598], [1.406, 9.019, 11.866], [3.871, 9.848, 6.835], [8.713, 8.12, 13.3], [7.702, 5.45, 6.786], [4.071, 0.134, 9.695], [6.198, 4.882, 16.015], [1.939, 4.587, 14.155], [4.944, 4.172, 11.166], [5.315, 9.701, 10.17], [1.117, 6.784, 10.493], [6.388, 6.367, 6.587], [9.297, 8.45, 11.812], [8.786, 3.986, 9.179], [4.925, 8.612, 6.665], [10.196, 4.744, 9.474], [4.45, 1.598, 9.156], [5.206, 7.167, 7.348], [5.935, 6.551, 13.96], [5.641, 7.363, 8.913], [8.546, 9.056, 5.747], [2.154, 7.625, 11.457], [4.771, 2.083, 7.643], [7.656, 3.997, 6.052], [1.116, 5.218, 10.077], [1.164, 9.407, 5.909], [3.706, 4.853, 8.243], [9.131, 0.048, 6.15], [4.716, 4.62, 9.591], [3.899, 6.18, 7.307], [8.126, 3.436, 10.503], [9.299, 10.493, 7.779], [7.322, 3.734, 15.741], [5.836, 7.571, 11.586], [0.101, 7.805, 18.27], [9.624, 7.906, 7.866], [5.857, 7.968, 13.175], [2.452, 6.886, 12.826], [3.903, 10.125, 14.568], [4.933, 2.555, 11.535], [0.422, 7.996, 5.501], [10.174, 0.403, 12.321], [3.474, 7.857, 10.516], [5.065, 8.086, 10.27], [3.931, 3.467, 7.411], [6.352, 2.299, 7.511], [4.395, 0.877, 6.6], [0.125, 0.099, 5.443], [2.744, 9.601, 5.65], [5.606, 4.43, 18.751], [-0.075, 9.568, 11.453], [9.46, 7.758, 6.231], [6.284, 4.781, 11.848], [7.792, 2.586, 6.857], [8.871, 6.288, 6.01], [0.063, 2.032, 15.846], [4.599, 8.773, 13.757], [7.329, 7.313, 16.166], [8.246, 1.367, 5.868], [3.768, 1.566, 12.143], [8.867, 2.793, 8.068], [3.197, 0.541, 10.998], [2.251, 5.004, 8.942], [7.91, 5.144, 8.392], [2.328, 4.116, 12.656], [3.472, 9.816, 8.423], [10.452, 9.66, 9.859], [9.033, 1.057, 16.931], [6.676, 2.953, 14.406], [1.27, 9.655, 24.424], [2.942, 6.256, 20.699], [2.781, 4.413, 19.091], [7.908, 0.936, 18.75], [2.427, 2.831, 17.099], [6.512, 6.157, 24.427], [3.053, 9.627, 20.833], [0.322, 4.324, 18.447], [1.584, 7.904, 22.608], [9.327, 9.66, 24.375], [9.324, 6.164, 24.382], [2.622, 0.88, 18.937], [8.144, 2.637, 20.707], [5.364, 0.907, 23.996], [4.114, 4.414, 22.414], [7.956, 6.16, 22.905], [5.361, 9.753, 19.844], [6.791, 6.101, 19.212], [4.114, 0.907, 22.41], [6.84, 4.409, 22.612], [9.34, 8.017, 16.524], [6.839, 0.908, 22.611], [-0.048, 1.22, 18.468], [4.07, 6.167, 24.373], [5.094, 1.403, 18.177], [4.644, 7.055, 16.071], [5.368, 4.408, 23.999], [9.352, 0.902, 20.28], [6.838, 7.909, 22.614], [4.316, 4.391, 20.355], [1.587, 0.907, 22.607], [9.366, 0.908, 22.421], [9.326, 2.658, 24.376], [6.513, 9.659, 24.427], [1.585, 4.411, 22.602], [2.702, 9.656, 22.891], [4.071, 9.66, 24.364], [4.168, 0.851, 20.283], [1.711, 6.135, 18.93], [0.122, 0.906, 24.002], [9.366, 4.411, 22.422], [5.364, 7.908, 24.0], [2.727, 7.965, 18.789], [0.122, 4.407, 24.003], [8.183, 6.212, 20.756], [0.12, 7.906, 24.006], [2.926, 2.622, 20.768], [1.268, 6.153, 24.426], [2.1, 5.815, 16.907], [1.269, 2.66, 24.419], [8.1, 4.433, 18.871], [0.225, 9.666, 20.119], [6.831, 2.751, 19.043], [2.705, 6.158, 22.894], [7.954, 9.659, 22.904], [4.072, 2.659, 24.364], [9.57, 4.423, 20.261], [6.513, 2.658, 24.423], [8.584, 6.506, 13.429], [5.476, 6.137, 20.705], [7.956, 2.658, 22.902], [9.401, 7.927, 20.191], [2.703, 2.66, 22.889], [5.438, 2.55, 20.489], [8.332, 9.639, 20.784], [9.367, 7.905, 22.421], [5.42, 7.504, 18.61], [4.216, 7.935, 20.288], [1.635, 2.688, 19.122], [4.114, 7.907, 22.412], [0.173, 6.179, 20.297], [1.389, 9.643, 18.449], [2.852, 0.994, 15.2], [2.524, 2.47, 12.686], [4.872, 10.327, 15.909], [6.221, 9.403, 17.763], [7.384, 2.553, 16.884], [0.007, 9.884, 16.522], [0.444, 4.335, 16.086], [0.033, 6.66, 15.734], [7.228, 8.812, 13.388], [2.455, 9.235, 14.762], [0.166, 2.695, 20.53], [9.648, 8.768, 14.437], [8.265, 5.146, 11.859], [8.688, 1.003, 14.639], [2.638, 6.94, 15.056], [8.081, 7.754, 18.622], [4.14, 2.067, 16.421], [8.932, 3.614, 13.02], [8.064, 9.824, 16.665], [7.814, 1.875, 13.134], [4.4, 0.677, 13.324], [0.616, 0.271, 14.5]]}, "run_times": ["melt and quench of 2 cells with the learned potential PET-MAD, 64 runs (168 atoms): 4,283 to 6,099 s each on 4 vCPUs (AMD EPYC).", "r²SCAN relaxation, 128 runs (168 atoms): 510 to 3,477 s each on 16 vCPUs (AMD EPYC, Intel Xeon).", "HSE06 single point, 4 runs (168 atoms): 760 to 1,526 s each on 16 vCPUs (AMD EPYC, Intel Xeon)."]}